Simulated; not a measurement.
{"formula": "TmPdIn", "space_group": "P-62m", "property": "optical response and colour of a metal", "method": {"name": "r²SCAN", "program": "our DFT code", "known_error": "In our tests on 21 metals, its reflectance near 633 nm missed the measured one by 4 percentage points in the median, but by 19 to 28 in copper, TiN and AuAl₂, and in an earlier test by 38 in VN."}, "notes": ["The spectrum is that of independent particles, without local fields or spin–orbit coupling. The free electrons' damping isn't calculated, but taken as 0.1 eV. The transitions between bands are smeared by 0.1 eV, and their lifetimes, which would smooth peaks and dips, are left out.", "A reflectance is a flat surface's at normal incidence, and the colour is that of its mirror reflection in daylight. They and ε are means over polarisations. The film is free-standing and has that mean ε, and the sunlight is AM1.5G. The sphere is far smaller than the wavelength, and a value for a range is a mean over photon energy. The dip is the lowest clear local minimum from 390 to 750 nm, and its place is only rough.", "The lowest plasmon is taken as the first energy at which ε₁ rises through zero with an ε₂ under 2, or under 5 if that zero is sharp. The strongest peak of energy loss can lie far higher. Over 8 eV ε₁ often grazes zero, so the plasmon can be many eV wide, and another zero could have counted. Its energy hasn't been tested against measurement."], "caution": "The crystal's structure or ground state is in some doubt; see the notes after the results.", "structure": {"cell": {"a": 7.622, "c": 3.757}, "sites": [["Tm", "3f", 0.4071, 0, 0], ["Pd", "1a", 0, 0, 0], ["Pd", "2d", "1/3", "2/3", 0.5], ["In", "3g", 0.7387, 0, 0.5]], "relaxed_in": "r²SCAN", "starting_structure": "a calculated one from the Materials Project"}, "values": {"unscreened_plasma_energy_of_free_electrons_eV": 4.03, "least_unscreened_plasma_energy_over_polarisations_eV": 3.18, "polarisation_of_plasmon_and_onset": "along c", "lowest_plasmon_eV": 12.4, "interband_onset_eV": null, "reflectance_percent": {"450 nm": 50, "550 nm": 45, "633 nm": 51, "650 nm": 52}, "permittivity_at_633_nm": {"ε1": -1.5, "ε2": 15}, "dip_in_reflectance": {"wavelength_nm": 560, "reflectance_percent": 45}, "interband_ε2": {"0.5 eV": 32, "0.75 eV": 27, "1 eV": 30, "1.25 eV": 31, "1.5 eV": 20, "2 eV": 14, "3 eV": 11, "5 eV": 6.8}, "plasmonic_quality_−ε1/ε2_at_633_nm": 0.1, "colour_CIELAB": {"L*": 75, "a*": 1, "b*": -3, "C*": 3}, "sunlight_absorbed_by_an_opaque_piece_percent": 43, "daylight_through_a_10_nm_film_percent": 29, "width_of_hyperbolic_range_eV": 0.0, "absorption_of_a_small_sphere_in_water_um2_per_um3": {"400 to 700 nm": 18, "700 to 1350 nm": 6.4}, "mean_interband_ε2_from_800_to_2500_nm": 28}, "ground_state": {"method": "r²SCAN", "program": "our DFT code", "energy_above_hull_meV_per_atom": 0, "magnetic_order_without_4f_moments": "none"}, "notes_on_the_results": {"notes": ["Our DFT code found the electrons' ground state again for the spectrum, with its own PAW datasets, at the structure that an earlier build had relaxed. The spectrum's ε₁ includes, at each photon energy, the part from the empty bands above those that are summed, and from the atoms' cores where their datasets allow that.", "The free electrons' plasma energy is 4.03 eV (3.2 across c and 5.3 along c). The plasmon is given for light polarised along c, where the crystal conducts best. That polarisation's ε₁ first rises through zero at 1.70 eV, but with an ε₂ of 14 that is too damped to count as a plasmon. The lowest zero that is sharp, or has little loss, is the plasmon at 12.40 eV.", "Up to 8 eV, the mean ε₂ of the transitions between bands has local peaks of 36 at 1.1 eV and 19 at 2.4 eV. For light polarised along c, the ε₂ of the transitions between bands is already over 1 at 0.3 eV, the lowest energy that is looked at, so no onset is given. A clear window, in which it stays under 1 just above the plasmon, is looked for only where the plasmon lies under 5 eV.", "At 633 nm, depending on the polarisation, it reflects 49% across c and 55% along c, a contrast of 6 points.", "The absorption of a small sphere of it in water has no strong, clear peak between 0.5 and 5 eV, but rises to 76 μm² per μm³ by 5 eV. The sphere's plasmon needs ε₁ near −3.5 and a small ε₂.", "From 0.65 eV to 1.14 eV, ε₁ is negative for one polarisation and positive for another, and that is the widest of several such stretches. But to count as hyperbolic it has to be larger in size than ε₂ in both, and no such range is 0.05 eV wide. Within that stretch it comes nearest at 0.76 eV, where ε is 8.1 + 40i across c and −40 + 15i along c.", "The 4f electrons of Tm are held in the core, so their absorption is missing.", "The remaining notes are on the crystal's structure and ground state.", "Learned potentials relaxed some other structures of this formula and put them higher, and DFT didn't calculate them, so one may still be lower.", "Tm is calculated as trivalent, with its 4f electrons held in the core, so their moment and levels are left out. For the structure and ground state, its PAW file is pslibrary's, regenerated with an added f projector that was set by agreement with VASP."]}, "run_times": {"this_property": ["Our DFT code, r²SCAN single point with independent-particle optics (9 atoms, 432 k-points, 88 empty bands, k·p interpolation between the k-points): 99 s on 16 vCPUs (Intel Xeon)."]}}